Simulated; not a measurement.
{"formula": "NH4OCN", "space_group": "P4/nmm", "property": "spin–orbit splittings at the band edges", "method": {"name": "r²SCAN with spin–orbit coupling", "program": "dft", "known_error": "In our tests on 11 semiconductors with no atom heavier than tellurium, r²SCAN's split-off energies were typically 5% under the measured ones (in Carrier and Wei, arXiv:cond-mat/0403409), while its gaps are usually too narrow, and its spin splittings have had only one test against measurement (Sakano et al., arXiv:1205.3005)."}, "notes": ["The bands, and so the gap, were made self-consistent with spin–orbit coupling, with no atom moved.", "The crystal has an inversion, which with time reversal keeps every level twofold, so no band's spins are split.", "The remaining notes are on the crystal's structure and ground state.", "In a crystal of molecules, the gap in r²SCAN+rVV10 was typically 35 to 45% narrower than by G₀W₀ in our tests."], "structure": {"origin_choice": 2, "cell": {"a": 4.982, "c": 5.537}, "sites": [["C", "2c", 0.25, 0.25, 0.5014], ["H", "8i", 0.25, 0.5808, 0.1081], ["O", "2c", 0.25, 0.25, 0.7175], ["N", "2a", 0.75, 0.25, 0], ["N", "2c", 0.25, 0.25, 0.2851]], "relaxed_in": "r²SCAN+rVV10", "starting_structure": "a calculated one from the Open Quantum Materials Database"}, "values": {"r²SCAN_gap_without_the_coupling_eV": 5.25, "r²SCAN_gap_with_the_coupling_eV": 5.24, "valence_top_at": "Z", "conduction_bottom_at": "Γ", "valence_spin_splitting_meV": 0, "valence_spin_splitting_coefficient_α_eV_Å": 0, "conduction_spin_splitting_meV": 0, "conduction_spin_splitting_coefficient_α_eV_Å": 0}, "ground_state": {"method": "r²SCAN+rVV10", "program": "dft", "energy_above_hull_meV_per_atom": 50, "magnetic_order": "none"}, "notes_on_the_results": {"notes": ["Without the coupling, neither edge is a threefold level that lies clear of the other bands, so no split-off energy is given.", "The remaining notes are on the crystal's structure and ground state.", "Another structure of this formula, a measured one (COD 1566508) in space group P-42_1m, made of separate CH₄ON₂ molecules, lies 48 meV per atom below the crystal."]}, "run_times": {"this_property": ["r²SCAN single point, 2 runs (16 atoms): 6 s (64 k-points) and 15 s (288 k-points) on 4 vCPUs (Intel Xeon).", "r²SCAN single point with band energies, 2 runs (16 atoms, 64 k-points): 7 s (bands at 13 k-points) and 10 s (bands at 61 k-points) on 4 vCPUs (Intel Xeon).", "r²SCAN+SOC single point with band energies (16 atoms, 64 k-points, with a search for the band edges over many further k-points): 7 s on 16 vCPUs (Intel Xeon).", "Together these used 4.4 vCPU-minutes."]}}